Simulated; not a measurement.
{"material": "amorphous Si₀.₆B₀.₄O₀.₇₂N₀.₇₂ on Ge", "family": "amorphous insulators on silicon, germanium and other cubic channels", "design": {"channel": "Ge", "host": "Si", "guest": "B", "share": 0.4, "nitrogen": 0.5}, "what": "one periodic stack of amorphous Si₀.₆B₀.₄O₀.₇₂N₀.₇₂ and Ge(001), with two interfaces", "formula": "B27Ge88N55O54Si40", "method": "A stack is periodic, with two abrupt interfaces on Ge(001), and has no native oxide, interlayer, hydrogen or fixed charge. The insulator has just enough extra anions to take the electrons of the faces' cut bonds. The insulator was melted and quenched between the faces by the learned potential PET-MAD, with every mass set to 25 u, under restraints that keep the channel whole, its back bonds free of anions, the anions apart and the film unpolarised. Then r²SCAN relaxed it for up to about eight steps at one k-point, with the channel's inner planes held, and lined up the two sides by the potentials at their atoms. The insulator's edges are medians over 6 cells of the glass alone, which PET-MAD quenched and r²SCAN relaxed. They are from PBE0 with 1/ε∞ of exact exchange, in one snapshot of PET-MAD's zero-point and 300 K vibrations. The channel's edges are HSE06's at r²SCAN's lattice, with the valence edge raised as spin–orbit coupling raises r²SCAN's. The code is our DFT code, but for the channel's lattice and spin–orbit shift and the glass's ε∞, which are VASP's.", "check_against_measurements": {"summary": "This method failed its check, against internal photoemission from one group on 12 channels and photoemission from seven groups on silicon. Between channels, a change in the insulator's conduction edge over the channel's valence edge was 0.68 eV off (root mean square), where 0.5 was allowed and predicting no change gives 0.70. A change of insulator was 0.69 eV off for electrons, against 0.64, and 0.87 for holes, against 0.92. Without silica, both were about twice as far off as predicting no change. Against internal photoemission, the conduction edges of insulators other than silica lay 0.5 eV too low on silicon, on average, and 0.5 eV too high on germanium. Barriers for holes were 0.7 eV too high on average, and Al₂O₃'s and HfO₂'s on silicon 0.9 to 2.3 eV too high. Nine of the alloy channels weren't compared, SiGe among them. The channel's gap, which the barrier for electrons subtracts, is unchecked, as are the density, the permittivity and the bonds.", "properties": {}}, "caveats": ["The potential feels no long-range field, and it sets where the ions near the interface end up, and so the interface's dipole. Melting eight pairs again in r²SCAN moved their mean barriers by up to 0.7 eV, and the standard errors leave that out.", "A stack has a gap if r²SCAN gives it over 0.3 eV at its one k-point. The others are averaged in, and the mean is unsound if they are the majority.", "By our own rule, a cell is partly crystallised if its cations' strongest Bragg peak is over half a perfect crystal's. Glassy ones have 0.15 to 0.4 of it, and some lie between.", "The hybrid's gaps of these glasses can miss those of real films by about 2 eV either way. Silica's is 9.9 eV against a measured 8.9 (Afanas'ev and Stesmans, 2000)."], "this_stack": {"electron_barrier_ev": null, "hole_barrier_ev": null, "r2scan_gap_at_one_k_point_ev": 0.068}, "mean_of_all_stacks": {"electron_barrier_ev": null, "hole_barrier_ev": null, "percent_with_a_gap": 10.0}, "partly_crystallised": false, "strongest_bragg_peak_of_the_cations": 0.124, "mean_atom_of_the_channel_faces": {"bonds_to_insulator_anions": 1.812, "bonds_to_insulator_cations": 0.375, "bonds_along_the_face": 0.25, "share_with_under_four_bonds": 0.062}, "largest_force_left_ev_angstrom": 0.074, "quench_ps": 13.8, "structure_from_learned_potential": {"lattice_angstrom": [[11.361, 0.0, 0.0], [0.0, 11.361, 0.0], [0.0, 0.0, 33.94]], "sites_fractional": [["Ge", 0.0074, 0.9885, 0.42], ["Ge", 0.2388, 0.2396, 0.4181], ["Ge", 0.0724, 0.5437, 0.4249], ["Ge", 0.2258, 0.7091, 0.4177], ["Ge", 0.5319, 0.9944, 0.4195], ["Ge", 0.7319, 0.2125, 0.4189], ["Ge", 0.5134, 0.5273, 0.4185], ["Ge", 0.7318, 0.7286, 0.412], ["Ge", 0.1247, 0.3799, 0.3781], ["Ge", 0.3854, 0.1175, 0.3813], ["Ge", 0.1304, 0.8638, 0.378], ["Ge", 0.3714, 0.6197, 0.3737], ["Ge", 0.6254, 0.3717, 0.382], ["Ge", 0.8751, 0.1132, 0.3764], ["Ge", 0.6251, 0.8664, 0.3706], ["Ge", 0.8902, 0.6129, 0.3821], ["Ge", 0.9979, 0.2491, 0.3364], ["Ge", 0.2533, 0.9992, 0.3373], ["Ge", 0.9982, 0.7463, 0.3362], ["Ge", 0.2487, 0.495, 0.3334], ["Ge", 0.5, 0.2506, 0.3375], ["Ge", 0.7502, 0.9967, 0.3331], ["Ge", 0.4935, 0.7468, 0.3328], ["Ge", 0.7542, 0.4946, 0.3382], ["Ge", 0.125, 0.125, 0.2929], ["Ge", 0.375, 0.375, 0.2929], ["Ge", 0.125, 0.625, 0.2929], ["Ge", 0.375, 0.875, 0.2929], ["Ge", 0.625, 0.125, 0.2929], ["Ge", 0.875, 0.375, 0.2929], ["Ge", 0.625, 0.625, 0.2929], ["Ge", 0.875, 0.875, 0.2929], ["Ge", 0.0, 0.0, 0.2511], ["Ge", 0.25, 0.25, 0.2511], ["Ge", 0.0, 0.5, 0.2511], ["Ge", 0.25, 0.75, 0.2511], ["Ge", 0.5, 0.0, 0.2511], ["Ge", 0.75, 0.25, 0.2511], ["Ge", 0.5, 0.5, 0.2511], ["Ge", 0.75, 0.75, 0.2511], ["Ge", 0.125, 0.375, 0.2092], ["Ge", 0.375, 0.125, 0.2092], ["Ge", 0.125, 0.875, 0.2092], ["Ge", 0.375, 0.625, 0.2092], ["Ge", 0.625, 0.375, 0.2092], ["Ge", 0.875, 0.125, 0.2092], ["Ge", 0.625, 0.875, 0.2092], ["Ge", 0.875, 0.625, 0.2092], ["Ge", 0.0, 0.25, 0.1674], ["Ge", 0.25, 0.0, 0.1674], ["Ge", 0.0, 0.75, 0.1674], ["Ge", 0.25, 0.5, 0.1674], ["Ge", 0.5, 0.25, 0.1674], ["Ge", 0.75, 0.0, 0.1674], ["Ge", 0.5, 0.75, 0.1674], ["Ge", 0.75, 0.5, 0.1674], ["Ge", 0.125, 0.125, 0.1255], ["Ge", 0.375, 0.375, 0.1255], ["Ge", 0.125, 0.625, 0.1255], ["Ge", 0.375, 0.875, 0.1255], ["Ge", 0.625, 0.125, 0.1255], ["Ge", 0.875, 0.375, 0.1255], ["Ge", 0.625, 0.625, 0.1255], ["Ge", 0.875, 0.875, 0.1255], ["Ge", 0.9965, 0.0012, 0.0835], ["Ge", 0.2383, 0.2634, 0.0822], ["Ge", 0.0024, 0.4927, 0.0835], ["Ge", 0.2502, 0.7583, 0.0832], ["Ge", 0.4825, 0.0138, 0.0837], ["Ge", 0.7448, 0.2587, 0.0822], ["Ge", 0.5006, 0.5002, 0.084], ["Ge", 0.7442, 0.7625, 0.0876], ["Ge", 0.1007, 0.3592, 0.034], ["Ge", 0.3702, 0.1565, 0.0388], ["Ge", 0.137, 0.8973, 0.0415], ["Ge", 0.3843, 0.6323, 0.0436], ["Ge", 0.624, 0.3878, 0.038], ["Ge", 0.853, 0.114, 0.0439], ["Ge", 0.5979, 0.8682, 0.0479], ["Ge", 0.8787, 0.6388, 0.0518], ["Ge", 0.9599, 0.1796, 0.9859], ["Ge", 0.2424, 0.0441, 0.9947], ["Ge", 0.0308, 0.736, 0.0104], ["Ge", 0.2385, 0.5149, 0.008], ["Ge", 0.5089, 0.2684, 0.989], ["Ge", 0.6846, 0.02, 0.0083], ["Ge", 0.5511, 0.7122, 0.0005], ["Ge", 0.7245, 0.5599, 0.0098], ["O", 0.8276, 0.3148, 0.5213], ["Si", 0.7302, 0.7659, 0.8501], ["Si", 0.6795, 0.0186, 0.8627], ["B", 0.1526, 0.1518, 0.8514], ["O", 0.2499, 0.1774, 0.6197], ["O", 0.7425, 0.7248, 0.9393], ["N", 0.0782, 0.5525, 0.7677], ["Si", 0.2742, 0.865, 0.6105], ["O", 0.8864, 0.2895, 0.7696], ["N", 0.9213, 0.4993, 0.7133], ["Si", 0.7302, 0.287, 0.5576], ["Si", 0.2605, 0.4499, 0.5608], ["N", 0.3067, 0.205, 0.6958], ["B", 0.8829, 0.2521, 0.4935], ["N", 0.7723, 0.902, 0.5798], ["N", 0.3411, 0.9163, 0.5232], ["O", 0.4715, 0.2289, 0.6272], ["O", 0.3589, 0.9357, 0.9851], ["Si", 0.4021, 0.865, 0.9466], ["N", 0.1495, 0.0399, 0.5084], ["B", 0.5111, 0.4205, 0.5644], ["B", 0.353, 0.9362, 0.6808], ["O", 0.6569, 0.6517, 0.8651], ["O", 0.1591, 0.3635, 0.5408], ["N", 0.7671, 0.4241, 0.581], ["N", 0.6215, 0.6399, 0.4359], ["Si", 0.1227, 0.1515, 0.4791], ["N", 0.4222, 0.8902, 0.5992], ["Si", 0.5133, 0.6496, 0.8678], ["N", 0.011, 0.2526, 0.4885], ["Si", 0.1213, 0.3562, 0.4947], ["N", 0.7449, 0.1481, 0.5699], ["Si", 0.4591, 0.2432, 0.5779], ["B", 0.5001, 0.9291, 0.6306], ["O", 0.9672, 0.756, 0.5838], ["B", 0.8422, 0.1976, 0.901], ["O", 0.4952, 0.294, 0.7738], ["B", 0.1798, 0.4992, 0.8884], ["Si", 0.2251, 0.6507, 0.9467], ["B", 0.8821, 0.85, 0.6738], ["N", 0.1591, 0.2765, 0.8524], ["B", 0.2071, 0.6308, 0.6165], ["O", 0.1173, 0.9825, 0.7482], ["O", 0.9132, 0.0787, 0.7374], ["B", 0.0866, 0.0001, 0.8537], ["O", 0.8711, 0.7425, 0.8419], ["Si", 0.2753, 0.7219, 0.6902], ["N", 0.4638, 0.5123, 0.4697], ["O", 0.9357, 0.2677, 0.693], ["O", 0.2782, 0.1268, 0.9482], ["O", 0.4106, 0.5745, 0.7623], ["Si", 0.3682, 0.6112, 0.4915], ["N", 0.2922, 0.7253, 0.4663], ["O", 0.4583, 0.5903, 0.8292], ["O", 0.7016, 0.0767, 0.6802], ["N", 0.7091, 0.8812, 0.8846], ["O", 0.4158, 0.689, 0.6964], ["N", 0.5285, 0.1368, 0.7265], ["Si", 0.3933, 0.4614, 0.9241], ["O", 0.4181, 0.9483, 0.9079], ["Si", 0.9777, 0.9493, 0.7402], ["O", 0.2684, 0.6446, 0.8068], ["Si", 0.8434, 0.8844, 0.485], ["O", 0.8556, 0.783, 0.5177], ["O", 0.9157, 0.2557, 0.8755], ["N", 0.4795, 0.7108, 0.5052], ["O", 0.102, 0.2126, 0.745], ["O", 0.8252, 0.5391, 0.9692], ["N", 0.6962, 0.5607, 0.5108], ["O", 0.3373, 0.39, 0.6531], ["O", 0.1187, 0.1075, 0.4313], ["Si", 0.6974, 0.548, 0.5591], ["B", 0.6152, 0.834, 0.771], ["Si", 0.0442, 0.3193, 0.8832], ["Si", 0.1685, 0.0916, 0.7728], ["N", 0.9072, 0.902, 0.7827], ["N", 0.1325, 0.3875, 0.6843], ["O", 0.9243, 0.6127, 0.9062], ["O", 0.5716, 0.9907, 0.5448], ["Si", 0.7631, 0.9355, 0.7885], ["B", 0.2689, 0.3402, 0.8566], ["Si", 0.2182, 0.4686, 0.6516], ["N", 0.3893, 0.3793, 0.5692], ["N", 0.9372, 0.4271, 0.6339], ["B", 0.5715, 0.2282, 0.7524], ["O", 0.3555, 0.318, 0.8298], ["N", 0.1299, 0.0758, 0.8852], ["N", 0.1185, 0.8598, 0.5294], ["O", 0.2731, 0.3615, 0.7553], ["B", 0.732, 0.0861, 0.4736], ["B", 0.0311, 0.5721, 0.8972], ["O", 0.0858, 0.7656, 0.7999], ["N", 0.7594, 0.9966, 0.5026], ["O", 0.3002, 0.7681, 0.9385], ["N", 0.7342, 0.9687, 0.9588], ["Si", 0.8363, 0.7736, 0.5653], ["O", 0.0684, 0.6336, 0.5305], ["N", 0.2199, 0.6186, 0.6593], ["Si", 0.9747, 0.4047, 0.6802], ["B", 0.0741, 0.9403, 0.5012], ["Si", 0.1455, 0.1365, 0.9311], ["Si", 0.2055, 0.3017, 0.7174], ["Si", 0.4365, 0.976, 0.5568], ["N", 0.6412, 0.0899, 0.4423], ["N", 0.2183, 0.9854, 0.5833], ["Si", 0.4959, 0.6529, 0.7339], ["N", 0.1504, 0.6139, 0.9053], ["O", 0.0199, 0.9046, 0.8556], ["N", 0.8539, 0.1916, 0.9442], ["B", 0.9984, 0.5305, 0.7407], ["O", 0.4575, 0.9057, 0.4533], ["O", 0.5208, 0.7776, 0.7572], ["N", 0.617, 0.91, 0.631], ["N", 0.3831, 0.1185, 0.5661], ["Si", 0.7215, 0.1127, 0.9426], ["N", 0.2768, 0.852, 0.6625], ["B", 0.4763, 0.9096, 0.8751], ["Si", 0.0896, 0.748, 0.5596], ["N", 0.9583, 0.8667, 0.7014], ["N", 0.6154, 0.1499, 0.977], ["N", 0.9824, 0.9327, 0.4706], ["Si", 0.8647, 0.6591, 0.9461], ["Si", 0.3946, 0.827, 0.4874], ["N", 0.5779, 0.312, 0.5563], ["O", 0.09, 0.2709, 0.9265], ["N", 0.0786, 0.0799, 0.9725], ["N", 0.7284, 0.1331, 0.8924], ["N", 0.1016, 0.4959, 0.4764], ["B", 0.2781, 0.0978, 0.5897], ["N", 0.6226, 0.5821, 0.7268], ["O", 0.9472, 0.7574, 0.9668], ["B", 0.2158, 0.9514, 0.5376], ["Si", 0.3786, 0.1072, 0.7262], ["Si", 0.1614, 0.6682, 0.7745], ["N", 0.2851, 0.4286, 0.8874], ["N", 0.8082, 0.185, 0.4664], ["O", 0.3413, 0.9713, 0.7193], ["N", 0.5402, 0.8054, 0.9542], ["N", 0.0582, 0.4639, 0.8771], ["B", 0.7723, 0.3244, 0.7658], ["O", 0.7878, 0.836, 0.4444], ["O", 0.5372, 0.9973, 0.8548], ["O", 0.6904, 0.2424, 0.7554], ["B", 0.8553, 0.4298, 0.6081], ["N", 0.1265, 0.073, 0.8197], ["O", 0.8092, 0.8304, 0.6461], ["O", 0.7579, 0.6627, 0.5799], ["B", 0.7292, 0.8874, 0.6198], ["O", 0.4799, 0.5633, 0.9049], ["O", 0.4649, 0.3503, 0.9443], ["N", 0.3134, 0.5317, 0.9591], ["O", 0.556, 0.5276, 0.5728], ["N", 0.2022, 0.7386, 0.594], ["B", 0.1454, 0.571, 0.5095], ["N", 0.1978, 0.5096, 0.6023], ["O", 0.4449, 0.9907, 0.6623], ["O", 0.4744, 0.7898, 0.8672], ["B", 0.6162, 0.0954, 0.7006], ["Si", 0.7139, 0.0174, 0.552], ["O", 0.2151, 0.7286, 0.7338], ["N", 0.683, 0.8166, 0.8064], ["Si", 0.3559, 0.281, 0.7839], ["Si", 0.6786, 0.8501, 0.9337], ["N", 0.2679, 0.5554, 0.5236], ["O", 0.6684, 0.9314, 0.7517], ["N", 0.226, 0.2644, 0.4713], ["B", 0.6873, 0.5132, 0.7472], ["N", 0.1445, 0.6404, 0.9898], ["Si", 0.9711, 0.8205, 0.8192], ["Si", 0.3449, 0.2471, 0.6483], ["O", 0.7416, 0.4408, 0.771], ["Si", 0.9501, 0.2126, 0.7353], ["B", 0.3779, 0.6044, 0.7995], ["O", 0.7457, 0.0413, 0.8207], ["Si", 0.5861, 0.6128, 0.4859], ["N", 0.3129, 0.138, 0.7715]]}, "structure_after_r2scan": {"lattice_angstrom": [[11.361, 0.0, 0.0], [0.0, 11.361, 0.0], [0.0, 0.0, 33.94]], "sites_fractional": [["Ge", 0.0039, 0.9902, 0.4184], ["Ge", 0.2358, 0.2371, 0.4163], ["Ge", 0.0701, 0.5437, 0.4231], ["Ge", 0.221, 0.7075, 0.4167], ["Ge", 0.5293, 0.9958, 0.4188], ["Ge", 0.7274, 0.2147, 0.4179], ["Ge", 0.5101, 0.527, 0.4171], ["Ge", 0.7283, 0.73, 0.4114], ["Ge", 0.1229, 0.3794, 0.377], ["Ge", 0.3837, 0.117, 0.3803], ["Ge", 0.1276, 0.8643, 0.3773], ["Ge", 0.3684, 0.6218, 0.3729], ["Ge", 0.6234, 0.3736, 0.3805], ["Ge", 0.8711, 0.115, 0.3761], ["Ge", 0.6228, 0.8685, 0.37], ["Ge", 0.8884, 0.6152, 0.3818], ["Ge", 0.9968, 0.2482, 0.3362], ["Ge", 0.2516, 0.998, 0.337], ["Ge", 0.9971, 0.7456, 0.3357], ["Ge", 0.2483, 0.4944, 0.3329], ["Ge", 0.4994, 0.25, 0.3368], ["Ge", 0.7495, 0.9968, 0.3327], ["Ge", 0.4934, 0.7463, 0.3327], ["Ge", 0.7545, 0.4971, 0.3381], ["Ge", 0.125, 0.125, 0.2929], ["Ge", 0.375, 0.375, 0.2929], ["Ge", 0.125, 0.625, 0.2929], ["Ge", 0.375, 0.875, 0.2929], ["Ge", 0.625, 0.125, 0.2929], ["Ge", 0.875, 0.375, 0.2929], ["Ge", 0.625, 0.625, 0.2929], ["Ge", 0.875, 0.875, 0.2929], ["Ge", 0.0, 0.0, 0.2511], ["Ge", 0.25, 0.25, 0.2511], ["Ge", 0.0, 0.5, 0.2511], ["Ge", 0.25, 0.75, 0.2511], ["Ge", 0.5, 0.0, 0.2511], ["Ge", 0.75, 0.25, 0.2511], ["Ge", 0.5, 0.5, 0.2511], ["Ge", 0.75, 0.75, 0.2511], ["Ge", 0.125, 0.375, 0.2092], ["Ge", 0.375, 0.125, 0.2092], ["Ge", 0.125, 0.875, 0.2092], ["Ge", 0.375, 0.625, 0.2092], ["Ge", 0.625, 0.375, 0.2092], ["Ge", 0.875, 0.125, 0.2092], ["Ge", 0.625, 0.875, 0.2092], ["Ge", 0.875, 0.625, 0.2092], ["Ge", 0.0, 0.25, 0.1674], ["Ge", 0.25, 0.0, 0.1674], ["Ge", 0.0, 0.75, 0.1674], ["Ge", 0.25, 0.5, 0.1674], ["Ge", 0.5, 0.25, 0.1674], ["Ge", 0.75, 0.0, 0.1674], ["Ge", 0.5, 0.75, 0.1674], ["Ge", 0.75, 0.5, 0.1674], ["Ge", 0.125, 0.125, 0.1255], ["Ge", 0.375, 0.375, 0.1255], ["Ge", 0.125, 0.625, 0.1255], ["Ge", 0.375, 0.875, 0.1255], ["Ge", 0.625, 0.125, 0.1255], ["Ge", 0.875, 0.375, 0.1255], ["Ge", 0.625, 0.625, 0.1255], ["Ge", 0.875, 0.875, 0.1255], ["Ge", 0.9975, 0.0002, 0.083], ["Ge", 0.2398, 0.2613, 0.082], ["Ge", 0.003, 0.4919, 0.0834], ["Ge", 0.2507, 0.7571, 0.0828], ["Ge", 0.4839, 0.0123, 0.0835], ["Ge", 0.7457, 0.2565, 0.0819], ["Ge", 0.5009, 0.5005, 0.0841], ["Ge", 0.7461, 0.7606, 0.0875], ["Ge", 0.1012, 0.3569, 0.0332], ["Ge", 0.3705, 0.152, 0.0379], ["Ge", 0.1359, 0.8935, 0.0402], ["Ge", 0.3839, 0.6301, 0.0428], ["Ge", 0.6242, 0.3865, 0.0377], ["Ge", 0.8525, 0.111, 0.0427], ["Ge", 0.5976, 0.8634, 0.0478], ["Ge", 0.8803, 0.6372, 0.051], ["Ge", 0.9616, 0.1726, 0.9845], ["Ge", 0.2431, 0.039, 0.9941], ["Ge", 0.0306, 0.7318, 0.0091], ["Ge", 0.2396, 0.5117, 0.0076], ["Ge", 0.5112, 0.264, 0.9885], ["Ge", 0.6846, 0.0135, 0.0077], ["Ge", 0.5515, 0.708, 0.9999], ["Ge", 0.7263, 0.5574, 0.0098], ["O", 0.8342, 0.2972, 0.525], ["Si", 0.7265, 0.76, 0.8482], ["Si", 0.6776, 0.0122, 0.8618], ["B", 0.1525, 0.1448, 0.8501], ["O", 0.2449, 0.1761, 0.6172], ["O", 0.742, 0.7175, 0.9377], ["N", 0.0654, 0.5518, 0.7583], ["Si", 0.2667, 0.8599, 0.6085], ["O", 0.8818, 0.2916, 0.7636], ["N", 0.9113, 0.4898, 0.7045], ["Si", 0.7258, 0.2826, 0.5578], ["Si", 0.2557, 0.4479, 0.5586], ["N", 0.3034, 0.202, 0.6934], ["B", 0.8824, 0.2477, 0.4931], ["N", 0.7607, 0.8984, 0.5784], ["N", 0.3362, 0.9143, 0.5201], ["O", 0.4668, 0.2257, 0.6244], ["O", 0.358, 0.9291, 0.9843], ["Si", 0.4016, 0.8584, 0.9459], ["N", 0.146, 0.0375, 0.5061], ["B", 0.5072, 0.4163, 0.5616], ["B", 0.3452, 0.9343, 0.6784], ["O", 0.6525, 0.6449, 0.862], ["O", 0.1554, 0.3612, 0.5385], ["N", 0.7611, 0.4211, 0.58], ["N", 0.6183, 0.6392, 0.4344], ["Si", 0.1211, 0.1504, 0.4772], ["N", 0.4159, 0.889, 0.596], ["Si", 0.5087, 0.6435, 0.8657], ["N", 0.0088, 0.2512, 0.4855], ["Si", 0.1191, 0.355, 0.4923], ["N", 0.7319, 0.1424, 0.5725], ["Si", 0.4532, 0.2407, 0.5754], ["B", 0.4888, 0.9306, 0.6279], ["O", 0.9602, 0.7569, 0.5816], ["B", 0.8421, 0.1892, 0.9], ["O", 0.4915, 0.2916, 0.7701], ["B", 0.1792, 0.4897, 0.8888], ["Si", 0.2246, 0.6448, 0.9457], ["B", 0.8756, 0.8533, 0.6731], ["N", 0.1588, 0.269, 0.8517], ["B", 0.202, 0.6272, 0.6147], ["O", 0.1138, 0.9789, 0.746], ["O", 0.9089, 0.0748, 0.7355], ["B", 0.088, 0.9925, 0.8522], ["O", 0.8677, 0.7377, 0.8401], ["Si", 0.2709, 0.7192, 0.6883], ["N", 0.4623, 0.511, 0.4683], ["O", 0.9347, 0.2577, 0.6882], ["O", 0.2784, 0.1204, 0.9472], ["O", 0.4164, 0.5726, 0.7596], ["Si", 0.3656, 0.6085, 0.4903], ["N", 0.2921, 0.7223, 0.4644], ["O", 0.448, 0.5863, 0.8278], ["O", 0.6922, 0.0585, 0.6773], ["N", 0.7067, 0.8741, 0.8832], ["O", 0.4115, 0.6919, 0.6945], ["N", 0.5246, 0.1315, 0.724], ["Si", 0.3932, 0.4554, 0.9232], ["O", 0.4178, 0.9409, 0.9071], ["Si", 0.974, 0.9454, 0.7386], ["O", 0.2585, 0.6207, 0.8016], ["Si", 0.8379, 0.8874, 0.4835], ["O", 0.8468, 0.7843, 0.5158], ["O", 0.9163, 0.2452, 0.8742], ["N", 0.4777, 0.7082, 0.5041], ["O", 0.0978, 0.2092, 0.7423], ["O", 0.8255, 0.5338, 0.969], ["N", 0.6964, 0.557, 0.5084], ["O", 0.3355, 0.3881, 0.6504], ["O", 0.118, 0.1059, 0.4293], ["Si", 0.6929, 0.5438, 0.557], ["B", 0.6136, 0.8333, 0.7693], ["Si", 0.044, 0.3097, 0.8827], ["Si", 0.1659, 0.0863, 0.7711], ["N", 0.9064, 0.8964, 0.7811], ["N", 0.1298, 0.382, 0.6814], ["O", 0.9238, 0.6062, 0.9051], ["O", 0.5648, 0.9894, 0.5422], ["Si", 0.7625, 0.9315, 0.7875], ["B", 0.268, 0.3339, 0.8554], ["Si", 0.2159, 0.4658, 0.6495], ["N", 0.3854, 0.3762, 0.5652], ["N", 0.9476, 0.4147, 0.6266], ["B", 0.5676, 0.2269, 0.7483], ["O", 0.353, 0.3149, 0.8275], ["N", 0.1309, 0.0677, 0.8837], ["N", 0.1134, 0.8566, 0.5271], ["O", 0.2687, 0.3589, 0.7531], ["B", 0.7267, 0.0905, 0.4731], ["B", 0.0309, 0.5644, 0.8966], ["O", 0.0819, 0.7531, 0.7985], ["N", 0.7565, 0.0009, 0.5018], ["O", 0.2999, 0.762, 0.9373], ["N", 0.7322, 0.9619, 0.9578], ["Si", 0.8296, 0.7705, 0.5632], ["O", 0.0618, 0.6294, 0.529], ["N", 0.2162, 0.6154, 0.6575], ["Si", 0.9738, 0.3919, 0.6739], ["B", 0.0695, 0.9384, 0.4992], ["Si", 0.1454, 0.1262, 0.9301], ["Si", 0.2019, 0.2977, 0.7154], ["Si", 0.4288, 0.9758, 0.5535], ["N", 0.6364, 0.0935, 0.4415], ["N", 0.2156, 0.9818, 0.581], ["Si", 0.4957, 0.6564, 0.7312], ["N", 0.1501, 0.6062, 0.9045], ["O", 0.0213, 0.8967, 0.8536], ["N", 0.8543, 0.1832, 0.9431], ["B", 0.986, 0.527, 0.732], ["O", 0.4613, 0.8988, 0.4516], ["O", 0.5175, 0.7801, 0.7551], ["N", 0.6063, 0.9093, 0.6286], ["N", 0.3767, 0.1166, 0.5633], ["Si", 0.7216, 0.1062, 0.942], ["N", 0.2706, 0.8494, 0.6601], ["B", 0.4754, 0.903, 0.8741], ["Si", 0.0834, 0.7451, 0.5574], ["N", 0.9568, 0.8626, 0.6994], ["N", 0.6166, 0.1443, 0.9767], ["N", 0.9771, 0.9327, 0.4688], ["Si", 0.8644, 0.6524, 0.945], ["Si", 0.3935, 0.8236, 0.4855], ["N", 0.5745, 0.3061, 0.5539], ["O", 0.0889, 0.2606, 0.926], ["N", 0.0782, 0.0692, 0.9715], ["N", 0.7269, 0.1258, 0.8917], ["N", 0.1009, 0.4952, 0.4742], ["B", 0.2733, 0.097, 0.5876], ["N", 0.6239, 0.5925, 0.7206], ["O", 0.9466, 0.7512, 0.9654], ["B", 0.2107, 0.948, 0.5349], ["Si", 0.3745, 0.104, 0.724], ["Si", 0.1539, 0.6598, 0.7708], ["N", 0.2846, 0.4197, 0.8871], ["N", 0.8006, 0.191, 0.4659], ["O", 0.337, 0.9679, 0.717], ["N", 0.5398, 0.7993, 0.9534], ["N", 0.0576, 0.4546, 0.8775], ["B", 0.768, 0.3274, 0.7591], ["O", 0.7774, 0.8427, 0.4432], ["O", 0.5356, 0.9912, 0.8537], ["O", 0.6862, 0.2458, 0.7487], ["B", 0.8562, 0.4234, 0.6043], ["N", 0.1269, 0.0669, 0.8181], ["O", 0.7997, 0.8371, 0.6458], ["O", 0.7507, 0.6604, 0.5777], ["B", 0.722, 0.8885, 0.6187], ["O", 0.478, 0.5575, 0.903], ["O", 0.4675, 0.3457, 0.9439], ["N", 0.3133, 0.5259, 0.9582], ["O", 0.5518, 0.5237, 0.5696], ["N", 0.1956, 0.735, 0.5919], ["B", 0.1413, 0.5703, 0.5078], ["N", 0.1952, 0.5065, 0.6003], ["O", 0.4348, 0.9919, 0.6588], ["O", 0.4714, 0.7842, 0.8651], ["B", 0.6103, 0.0827, 0.6991], ["Si", 0.7049, 0.0151, 0.5503], ["O", 0.2106, 0.7257, 0.7319], ["N", 0.6812, 0.8125, 0.8044], ["Si", 0.3531, 0.2786, 0.7817], ["Si", 0.6784, 0.8429, 0.9326], ["N", 0.2634, 0.5543, 0.5218], ["O", 0.6693, 0.9308, 0.7503], ["N", 0.2238, 0.2632, 0.4692], ["B", 0.6838, 0.5188, 0.741], ["N", 0.1458, 0.637, 0.9892], ["Si", 0.9694, 0.8138, 0.8176], ["Si", 0.3409, 0.2449, 0.6462], ["O", 0.7382, 0.4442, 0.7642], ["Si", 0.9475, 0.2081, 0.7316], ["B", 0.3738, 0.5949, 0.7963], ["O", 0.7456, 0.0357, 0.8201], ["Si", 0.5839, 0.6107, 0.4846], ["N", 0.3092, 0.1354, 0.7691]]}, "definitions": "The barrier for holes is the channel's valence edge less the insulator's, and that for electrons is the insulator's conduction edge less the channel's. By our own rule, the glass's valence edge passes over one filled level for every 20 anions, which in oxides usually puts it 0.2 to 0.7 eV under the highest, and with nitrogen can put it further. Its conduction edge passes over up to as many empty levels that are spread over fewer than ten atoms.", "notes_on_the_results": {"why_null": "Most of this design's stacks have no gap, so charge can cross their interfaces and pin the line-up. The mean barriers are left null, as are those of each stack with no gap."}, "run_times": ["r²SCAN and HSE06 on the channel's crystal in our DFT code (8 atoms): 44 s on 16 vCPUs (Intel Xeon).", "melt, quench and vibrations of the glass with PET-MAD, 6 runs (134 atoms): 2,565 to 3,136 s each on 4 vCPUs (AMD EPYC).", "r²SCAN relaxation of the glass in our DFT code, 6 runs (134 atoms): 119 to 272 s each on 16 vCPUs (AMD EPYC).", "levels of the glass in our DFT code, once with HSE06 and twice with dielectric-dependent PBE0, 6 runs (134 atoms): 158 to 208 s each on 16 vCPUs (AMD EPYC).", "melt and quench of the insulator on the channel with PET-MAD, 10 runs (264 atoms): 632 to 1,518 s each on 16 vCPUs (AMD EPYC, Intel Xeon).", "r²SCAN relaxation of the stack in our DFT code, 10 runs (264 atoms): 298 to 759 s each on 16 vCPUs (AMD EPYC, Intel Xeon)."]}